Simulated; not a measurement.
{"formula": "Na3Mg2MoO6", "space_group": "C2/m", "property": "magnetic ground state among collinear orders", "method": {"name": "r²SCAN+U (U = 2.7 eV on Mo)", "program": "dft", "known_error": "On oxides and halides with a U in our tests, it told rightly whether a magnet has a net moment or is an antiferromagnet in 158 of 184, missed measured ordered moments by 0.3 μB on average, and gave an order to 10 of 11 that really have none. Its competing phases and elements may have used any of our builds. Put on one zero, their energies agreed within 0.13 meV per atom in nine of ten, but about one magnetic run in fifty ended in another state."}, "notes": ["The moments are spins alone, and a site's is that within a sphere whose radius is about 0.4 of its atom's shortest bond. That holds only a third to three quarters of a 4d or 5d ion's spin.", "The gap in r²SCAN+U may be too narrow, but a U on Mo or W can also open a gap in a crystal that is really a metal.", "A U can give moments to a compound with one d electron that really has none, as it does the metal SrVO₃, and VO₂, whose ions really pair."], "caution": "Some of these results are doubtful; see the notes after them.", "values": {"magnetic_order": "antiferromagnetic", "kind_of_order_is_decided_in_this_method": true, "net_moment_μB_per_formula_unit": 0.0, "site_moments_μB": {"Mo": [0.54, -0.54]}, "list_of_orders": [{"order": "the ground state's order (spins opposed in none of the Mo–Mo pairs at 5.25 Å, none at 5.33 Å and all at 5.61 Å)", "energy_meV_per_magnetic_atom": -0.7}, {"order": "parallel spins", "energy_meV_per_magnetic_atom": 0}, {"order": "spins opposed in all of the Mo–Mo pairs at 5.25 Å, half at 5.33 Å and none at 5.61 Å", "energy_meV_per_magnetic_atom": 1.1}, {"order": "spins opposed in none of the Mo–Mo pairs at 5.25 Å, half at 5.33 Å and all at 5.61 Å", "energy_meV_per_magnetic_atom": 1.1}]}, "structure": {"cell": {"a": 5.252, "b": 9.266, "c": 5.607, "beta": 108.03}, "sites": [["Na", "2a", 0, 0, 0], ["Na", "4g", 0, 0.3266, 0], ["Mg", "4h", 0, 0.1709, 0.5], ["Mo", "2d", 0, 0.5, 0.5], ["O", "4i", 0.2575, 0, 0.6977], ["O", "8j", 0.2291, 0.3397, 0.7053]], "relaxed_in": "r²SCAN+U (U = 2.7 eV on Mo)", "starting_structure": "a calculated one from the Alexandria database"}, "ground_state": {"method": "r²SCAN+U", "program": "dft", "energy_above_hull_meV_per_atom": 12}, "notes_on_the_results": {"notes": ["By their coarse meshes of k-points, the list's energies can be several meV off.", "Spins are parallel out to 5.33 Å, and opposed in all of the Mo–Mo pairs at 5.61 Å and in all at 6.39 Å. The spins form alternating (001) layers, 5.3 Å apart.", "This is the lowest state found from eight collinear starts. The list's distances and energies, per Mo, are from rougher runs with fewer k-points, on the structure relaxed from parallel spins. With the full k-points, and relaxed only where that promised a gain, this state lies 0.7 meV per Mo below parallel spins. Relaxing this order promised next to no gain, so its structure is the one to which the parallel start relaxed. The list leaves out further states, from +1.8 up.", "The electrons with a U may settle in several states, and this is the lowest that a search found in this cell."]}}